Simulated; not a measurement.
{"formula": "TlGaHfBr6", "space_group": "P-31c", "property": "electric field gradients and quadrupole couplings", "method": {"name": "r²SCAN+rVV10", "program": "dft", "known_error": "In our tests on 74 crystals, 83 quadrupole couplings of various elements lay typically 10% from the measured ones, and within 25% four times in five, though small ones can be far off."}, "notes": ["The gradients are for atoms at rest. Vzz is the tensor's principal value of largest size. A coupling is the size of eQVzz/h, for the isotope's tabulated quadrupole moment Q (Stone, IAEA, INDC(NDS)-0833, 2021).", "Spin–orbit coupling is left out, which can move the gradients at and beside Tl and Hf. In our tests it moved some heavy elements' by next to nothing, and Bi's in Bi₂Se₃ by over half.", "We haven't compared a gradient at Tl with measurement, so the known error doesn't cover it.", "The remaining notes are on the crystal's structure and ground state.", "The gap of a halide in r²SCAN+rVV10 is typically 25 to 35% too narrow, by our tests."], "caution": "Some of these results are doubtful; see the notes after them.", "structure": {"cell": {"a": 7.506, "c": 12.79}, "sites": [["Tl", "2b", 0, 0, 0], ["Ga", "2c", "1/3", "2/3", 0.25], ["Hf", "2d", "2/3", "1/3", 0.25], ["Br", "12i", 0.0427, 0.3898, 0.6318]], "relaxed_in": "r²SCAN+rVV10", "starting_structure": "a calculated one from the Alexandria database"}, "values": {"sites": {"Tl": {"Vzz_1e21_V_per_m2": 2.2, "asymmetry": 0.0}, "Ga": {"Vzz_1e21_V_per_m2": 0.81, "asymmetry": 0.0, "isotope": "69Ga", "quadrupole_coupling_size_MHz": 3.34, "highest_NQR_line_MHz": 1.67}, "Hf": {"Vzz_1e21_V_per_m2": -0.04, "asymmetry": 0.0, "isotope": "177Hf", "quadrupole_coupling_size_MHz": 3.26, "highest_NQR_line_MHz": 0.698}, "Br": {"Vzz_1e21_V_per_m2": 13.2, "asymmetry": 0.85, "Vzz_axis": "towards a neighbouring Hf", "isotope": "79Br", "quadrupole_coupling_size_MHz": 98.8, "highest_NQR_line_MHz": 55.1}}}, "ground_state": {"method": "r²SCAN+rVV10", "program": "dft", "energy_above_hull_meV_per_atom": 67, "magnetic_order": "none"}, "notes_on_the_results": {"notes": ["By Löwdin's projections, Br's p orbital along the axis of Vzz holds 1.70 electrons, and the two across it 1.81 each on average. These counts move charge from anions to cations, so they compare only between sites with like neighbours, and to about 0.03 electron. In our tests an imbalance of under 0.2 electron followed the gradient poorly.", "Where the asymmetry is near 1, Vzz's sign and axis say little."]}, "run_times": {"this_property": ["r²SCAN+rVV10 single point with electric field gradients (18 atoms, 75 k-points): 6 s on 16 vCPUs (AMD EPYC).", "r²SCAN+rVV10 single point (18 atoms, 75 k-points): 18 s on 16 vCPUs (Intel Xeon).", "Together these used 6.4 vCPU-minutes."]}}